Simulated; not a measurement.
{"material": "amorphous B₀.₉Ca₀.₁O₁.₄₅ on GaSb", "family": "amorphous insulators on silicon, germanium and other cubic channels", "design": {"channel": "GaSb", "host": "B", "guest": "Ca", "share": 0.1, "nitrogen": 0}, "what": "one periodic stack of amorphous B₀.₉Ca₀.₁O₁.₄₅ and GaSb(001), with two interfaces", "formula": "Ca8Ga48B72O128Sb40", "method": "A stack is periodic, with two abrupt interfaces on GaSb(001), and has no native oxide, interlayer, hydrogen or fixed charge. Both of the channel's faces end in Ga. The insulator has just enough extra anions to take the electrons of the faces' cut bonds. The insulator was melted and quenched between the faces by the learned potential PET-MAD, with every mass set to 25 u, under restraints that keep the channel whole, its back bonds free of anions, the anions apart and the film unpolarised. Then r²SCAN relaxed it for up to about eight steps at one k-point, with the channel's inner planes held, and lined up the two sides by the potentials at their atoms. The insulator's edges are medians over 6 cells of the glass alone, which PET-MAD quenched and r²SCAN relaxed. They are from PBE0 with 1/ε∞ of exact exchange, in one snapshot of PET-MAD's zero-point and 300 K vibrations. The channel's edges are HSE06's at r²SCAN's lattice, with the valence edge raised as spin–orbit coupling raises r²SCAN's. The code is our DFT code, but for the channel's lattice and spin–orbit shift and the glass's ε∞, which are VASP's.", "check_against_measurements": {"summary": "This method failed its check, against internal photoemission from one group on 12 channels and photoemission from seven groups on silicon. Between channels, a change in the insulator's conduction edge over the channel's valence edge was 0.68 eV off (root mean square), where 0.5 was allowed and predicting no change gives 0.70. A change of insulator was 0.69 eV off for electrons, against 0.64, and 0.87 for holes, against 0.92. Without silica, both were about twice as far off as predicting no change. Against internal photoemission, the conduction edges of insulators other than silica lay 0.5 eV too low on silicon, on average, and 0.5 eV too high on germanium. Barriers for holes were 0.7 eV too high on average, and Al₂O₃'s and HfO₂'s on silicon 0.9 to 2.3 eV too high. Nine of the alloy channels weren't compared, SiGe among them. The channel's gap, which the barrier for electrons subtracts, is unchecked, as are the density, the permittivity and the bonds.", "properties": {}}, "caveats": ["The potential feels no long-range field, and it sets where the ions near the interface end up, and so the interface's dipole. Melting eight pairs again in r²SCAN moved their mean barriers by up to 0.7 eV, and the standard errors leave that out.", "A stack has a gap if r²SCAN gives it over 0.3 eV at its one k-point. The others are averaged in, and the mean is unsound if they are the majority.", "By our own rule, a cell is partly crystallised if its cations' strongest Bragg peak is over half a perfect crystal's. Glassy ones have 0.15 to 0.4 of it, and some lie between.", "The hybrid's gaps of these glasses can miss those of real films by about 2 eV either way. Silica's is 9.9 eV against a measured 8.9 (Afanas'ev and Stesmans, 2000)."], "this_stack": {"electron_barrier_ev": 2.998, "hole_barrier_ev": 5.959, "r2scan_gap_at_one_k_point_ev": 1.254}, "mean_of_all_stacks": {"electron_barrier_ev": 3.424, "hole_barrier_ev": 5.532, "percent_with_a_gap": 90.0}, "partly_crystallised": false, "strongest_bragg_peak_of_the_cations": 0.096, "mean_atom_of_the_channel_faces": {"bonds_to_insulator_anions": 2.125, "bonds_to_insulator_cations": 0.0, "bonds_along_the_face": 0.0, "share_with_under_four_bonds": 0.0}, "largest_force_left_ev_angstrom": 0.256, "quench_ps": 14.4, "structure_from_learned_potential": {"lattice_angstrom": [[12.272, 0.0, 0.0], [0.0, 12.272, 0.0], [0.0, 0.0, 35.885]], "sites_fractional": [["Ga", 0.012, 0.9848, 0.4226], ["Ga", 0.2335, 0.237, 0.432], ["Ga", 0.9667, 0.4611, 0.4311], ["Ga", 0.2849, 0.769, 0.4256], ["Ga", 0.4847, 0.9929, 0.4206], ["Ga", 0.7743, 0.2613, 0.4301], ["Ga", 0.5127, 0.4852, 0.4286], ["Ga", 0.791, 0.778, 0.4225], ["Sb", 0.1223, 0.3723, 0.3879], ["Sb", 0.3718, 0.1361, 0.3839], ["Sb", 0.1376, 0.8633, 0.3806], ["Sb", 0.3857, 0.6172, 0.3866], ["Sb", 0.6383, 0.3707, 0.3841], ["Sb", 0.8814, 0.122, 0.3857], ["Sb", 0.6288, 0.8734, 0.3838], ["Sb", 0.883, 0.6189, 0.385], ["Ga", 0.0024, 0.2493, 0.343], ["Ga", 0.2532, 0.0043, 0.3415], ["Ga", 0.0005, 0.7456, 0.3411], ["Ga", 0.2482, 0.4986, 0.3444], ["Ga", 0.5038, 0.2541, 0.3422], ["Ga", 0.7524, 0.0032, 0.3425], ["Ga", 0.5015, 0.7468, 0.3421], ["Ga", 0.751, 0.5038, 0.3419], ["Sb", 0.125, 0.125, 0.2992], ["Sb", 0.375, 0.375, 0.2992], ["Sb", 0.125, 0.625, 0.2992], ["Sb", 0.375, 0.875, 0.2992], ["Sb", 0.625, 0.125, 0.2992], ["Sb", 0.875, 0.375, 0.2992], ["Sb", 0.625, 0.625, 0.2992], ["Sb", 0.875, 0.875, 0.2992], ["Ga", 0.0, 0.0, 0.2565], ["Ga", 0.25, 0.25, 0.2565], ["Ga", 0.0, 0.5, 0.2565], ["Ga", 0.25, 0.75, 0.2565], ["Ga", 0.5, 0.0, 0.2565], ["Ga", 0.75, 0.25, 0.2565], ["Ga", 0.5, 0.5, 0.2565], ["Ga", 0.75, 0.75, 0.2565], ["Sb", 0.125, 0.375, 0.2137], ["Sb", 0.375, 0.125, 0.2137], ["Sb", 0.125, 0.875, 0.2137], ["Sb", 0.375, 0.625, 0.2137], ["Sb", 0.625, 0.375, 0.2137], ["Sb", 0.875, 0.125, 0.2137], ["Sb", 0.625, 0.875, 0.2137], ["Sb", 0.875, 0.625, 0.2137], ["Ga", 0.0, 0.25, 0.171], ["Ga", 0.25, 0.0, 0.171], ["Ga", 0.0, 0.75, 0.171], ["Ga", 0.25, 0.5, 0.171], ["Ga", 0.5, 0.25, 0.171], ["Ga", 0.75, 0.0, 0.171], ["Ga", 0.5, 0.75, 0.171], ["Ga", 0.75, 0.5, 0.171], ["Sb", 0.125, 0.125, 0.1282], ["Sb", 0.375, 0.375, 0.1282], ["Sb", 0.125, 0.625, 0.1282], ["Sb", 0.375, 0.875, 0.1282], ["Sb", 0.625, 0.125, 0.1282], ["Sb", 0.875, 0.375, 0.1282], ["Sb", 0.625, 0.625, 0.1282], ["Sb", 0.875, 0.875, 0.1282], ["Ga", 0.0054, 0.9941, 0.0859], ["Ga", 0.2516, 0.2509, 0.0875], ["Ga", 0.9978, 0.5021, 0.0855], ["Ga", 0.2555, 0.7484, 0.0833], ["Ga", 0.5035, 0.9976, 0.0856], ["Ga", 0.7424, 0.2561, 0.0845], ["Ga", 0.4988, 0.5057, 0.0829], ["Ga", 0.7533, 0.7452, 0.0838], ["Sb", 0.138, 0.3874, 0.0465], ["Sb", 0.3807, 0.1326, 0.0464], ["Sb", 0.1312, 0.8764, 0.0407], ["Sb", 0.3727, 0.6233, 0.0376], ["Sb", 0.6272, 0.3863, 0.0383], ["Sb", 0.8703, 0.1173, 0.0484], ["Sb", 0.6355, 0.8784, 0.0423], ["Sb", 0.8776, 0.6194, 0.0377], ["Ga", 0.0003, 0.2546, 0.0166], ["Ga", 0.2391, 0.034, 0.0029], ["Ga", 0.0302, 0.7246, 0.9987], ["Ga", 0.2154, 0.5151, 0.991], ["Ga", 0.49, 0.2615, 0.9997], ["Ga", 0.7809, 0.9828, 0.9989], ["Ga", 0.51, 0.7567, 0.0003], ["Ga", 0.7836, 0.4698, 0.9905], ["O", 0.6806, 0.186, 0.4597], ["Ca", 0.41, 0.7726, 0.5969], ["B", 0.5889, 0.1278, 0.6515], ["O", 0.4565, 0.3509, 0.636], ["B", 0.9323, 0.9257, 0.6088], ["B", 0.6275, 0.8825, 0.8274], ["B", 0.2943, 0.7611, 0.5052], ["O", 0.1617, 0.8043, 0.7802], ["B", 0.0615, 0.5352, 0.4978], ["O", 0.5564, 0.2605, 0.8808], ["B", 0.799, 0.0857, 0.89], ["O", 0.8889, 0.8777, 0.444], ["B", 0.9388, 0.8878, 0.6755], ["B", 0.6666, 0.2651, 0.8894], ["O", 0.8862, 0.3498, 0.989], ["Ca", 0.8121, 0.742, 0.7999], ["B", 0.199, 0.7193, 0.6455], ["B", 0.6441, 0.7507, 0.6585], ["O", 0.2849, 0.7206, 0.8651], ["O", 0.0048, 0.7784, 0.9503], ["O", 0.1924, 0.5146, 0.8976], ["B", 0.9363, 0.9311, 0.5418], ["O", 0.8751, 0.2006, 0.5111], ["B", 0.1809, 0.6494, 0.5461], ["O", 0.302, 0.3534, 0.9106], ["B", 0.313, 0.2693, 0.5112], ["B", 0.4959, 0.6117, 0.6677], ["B", 0.4067, 0.4389, 0.6504], ["O", 0.2608, 0.7193, 0.4728], ["O", 0.5961, 0.3689, 0.5062], ["O", 0.3945, 0.9875, 0.7879], ["O", 0.1519, 0.3535, 0.6928], ["B", 0.0268, 0.3949, 0.5471], ["O", 0.7466, 0.0589, 0.5677], ["B", 0.171, 0.0317, 0.4629], ["O", 0.0124, 0.1377, 0.7114], ["O", 0.8301, 0.6815, 0.7355], ["B", 0.3652, 0.604, 0.9273], ["O", 0.1296, 0.1277, 0.9872], ["O", 0.7648, 0.6141, 0.8504], ["B", 0.3003, 0.8342, 0.8718], ["O", 0.9102, 0.1102, 0.89], ["O", 0.9628, 0.6154, 0.605], ["O", 0.0325, 0.4953, 0.7729], ["O", 0.4051, 0.1932, 0.9154], ["B", 0.7671, 0.1819, 0.6559], ["B", 0.4575, 0.2116, 0.8818], ["O", 0.863, 0.3685, 0.4467], ["O", 0.3879, 0.2229, 0.5921], ["O", 0.7602, 0.5265, 0.702], ["O", 0.8766, 0.0195, 0.6146], ["O", 0.1269, 0.6045, 0.518], ["B", 0.1966, 0.2971, 0.8361], ["O", 0.9892, 0.22, 0.9623], ["O", 0.3397, 0.7072, 0.9412], ["O", 0.4741, 0.6297, 0.7687], ["B", 0.8661, 0.2924, 0.5332], ["O", 0.0695, 0.8209, 0.8392], ["O", 0.7651, 0.9821, 0.8902], ["O", 0.4526, 0.6495, 0.8335], ["O", 0.6723, 0.0552, 0.509], ["B", 0.3821, 0.8088, 0.934], ["B", 0.7285, 0.6928, 0.8757], ["O", 0.1831, 0.807, 0.7145], ["B", 0.3608, 0.0171, 0.7536], ["O", 0.7303, 0.1754, 0.8867], ["O", 0.7128, 0.0596, 0.9632], ["O", 0.4864, 0.1598, 0.6428], ["B", 0.6865, 0.1123, 0.5407], ["B", 0.2397, 0.4412, 0.9273], ["O", 0.7309, 0.7213, 0.468], ["B", 0.4907, 0.3492, 0.4938], ["O", 0.2976, 0.5391, 0.8424], ["B", 0.1044, 0.9007, 0.8632], ["B", 0.0727, 0.1435, 0.9554], ["B", 0.4456, 0.6927, 0.7983], ["O", 0.6688, 0.8455, 0.642], ["B", 0.7333, 0.6462, 0.715], ["Ca", 0.2469, 0.0838, 0.8824], ["O", 0.2556, 0.2749, 0.4795], ["O", 0.4094, 0.7963, 0.7916], ["O", 0.3251, 0.5208, 0.9481], ["B", 0.962, 0.4487, 0.8003], ["B", 0.5951, 0.9263, 0.6289], ["O", 0.4517, 0.396, 0.4622], ["O", 0.5416, 0.704, 0.6518], ["O", 0.3779, 0.8614, 0.9018], ["O", 0.0415, 0.555, 0.4615], ["B", 0.3864, 0.2809, 0.8239], ["O", 0.7818, 0.1826, 0.6178], ["O", 0.4136, 0.5902, 0.8938], ["B", 0.3636, 0.288, 0.9335], ["O", 0.3438, 0.8625, 0.5084], ["O", 0.932, 0.793, 0.6955], ["O", 0.1871, 0.1627, 0.733], ["O", 0.3265, 0.0227, 0.9605], ["B", 0.3584, 0.6315, 0.8582], ["B", 0.8399, 0.5286, 0.85], ["Ca", 0.5241, 0.4674, 0.8577], ["O", 0.3262, 0.9052, 0.8407], ["O", 0.7219, 0.7002, 0.6797], ["O", 0.2562, 0.2527, 0.5443], ["O", 0.5815, 0.7005, 0.9603], ["O", 0.5443, 0.0436, 0.4625], ["O", 0.2782, 0.709, 0.5396], ["Ca", 0.9175, 0.6151, 0.6648], ["B", 0.6302, 0.7416, 0.9296], ["B", 0.5374, 0.6269, 0.7376], ["O", 0.1144, 0.4157, 0.5689], ["O", 0.4265, 0.8597, 0.9654], ["O", 0.0863, 0.0965, 0.9218], ["O", 0.7727, 0.3514, 0.5311], ["O", 0.1522, 0.6505, 0.5828], ["O", 0.4512, 0.5405, 0.6428], ["O", 0.9079, 0.985, 0.6903], ["O", 0.2803, 0.2885, 0.8105], ["B", 0.2181, 0.486, 0.8609], ["O", 0.377, 0.8939, 0.4436], ["O", 0.3123, 0.436, 0.6706], ["B", 0.0703, 0.5997, 0.774], ["O", 0.3823, 0.3118, 0.9694], ["O", 0.1368, 0.9901, 0.7051], ["O", 0.8901, 0.5235, 0.8159], ["B", 0.0763, 0.4144, 0.6708], ["O", 0.6037, 0.914, 0.8604], ["O", 0.9716, 0.8718, 0.6394], ["B", 0.9977, 0.0336, 0.8996], ["B", 0.8981, 0.7742, 0.7324], ["O", 0.137, 0.6371, 0.9793], ["O", 0.0886, 0.4213, 0.6331], ["B", 0.6326, 0.0979, 0.4754], ["B", 0.0645, 0.6389, 0.6065], ["O", 0.5911, 0.2055, 0.9676], ["B", 0.3757, 0.8917, 0.8073], ["B", 0.8001, 0.4173, 0.9114], ["O", 0.3759, 0.1224, 0.7419], ["B", 0.2131, 0.9156, 0.717], ["O", 0.4899, 0.5927, 0.7048], ["O", 0.1917, 0.8785, 0.8867], ["B", 0.6689, 0.3099, 0.5265], ["O", 0.0548, 0.9984, 0.8654], ["O", 0.9647, 0.3423, 0.8049], ["O", 0.9544, 0.0418, 0.5393], ["Ca", 0.9798, 0.2839, 0.8656], ["O", 0.654, 0.8485, 0.9228], ["O", 0.2228, 0.3031, 0.6078], ["O", 0.8858, 0.0381, 0.4778], ["O", 0.1481, 0.2134, 0.8532], ["O", 0.6567, 0.8457, 0.7967], ["Ca", 0.1456, 0.6947, 0.9174], ["B", 0.2972, 0.1867, 0.7273], ["B", 0.654, 0.6532, 0.4659], ["B", 0.1405, 0.3767, 0.6034], ["O", 0.89, 0.898, 0.9815], ["O", 0.5138, 0.9055, 0.6062], ["O", 0.3256, 0.2768, 0.7075], ["O", 0.9636, 0.9426, 0.9206], ["O", 0.8245, 0.3647, 0.7393], ["B", 0.8902, 0.9256, 0.4788], ["O", 0.0583, 0.6592, 0.8063], ["O", 0.6634, 0.197, 0.6686], ["B", 0.2898, 0.2602, 0.5801], ["O", 0.9918, 0.4562, 0.6888], ["O", 0.0147, 0.445, 0.5135], ["B", 0.0981, 0.764, 0.8085], ["B", 0.9074, 0.0963, 0.5101], ["O", 0.9501, 0.3194, 0.5566], ["O", 0.5239, 0.0227, 0.9704], ["B", 0.1149, 0.0937, 0.7164], ["B", 0.4263, 0.9781, 0.9644], ["O", 0.1178, 0.6466, 0.7433], ["O", 0.2869, 0.7685, 0.6425], ["O", 0.3972, 0.1908, 0.8506], ["O", 0.4238, 0.2846, 0.5147], ["B", 0.793, 0.4441, 0.721], ["B", 0.6995, 0.889, 0.8884], ["B", 0.6103, 0.098, 0.9664], ["Ca", 0.0068, 0.3252, 0.7383], ["O", 0.1439, 0.1152, 0.4392], ["B", 0.9226, 0.0938, 0.6922], ["O", 0.6439, 0.2145, 0.5449], ["O", 0.6454, 0.6473, 0.7407], ["O", 0.0945, 0.9528, 0.4661], ["B", 0.8012, 0.0879, 0.599], ["O", 0.902, 0.8714, 0.5116], ["B", 0.4422, 0.2452, 0.6243], ["O", 0.93, 0.8248, 0.7625], ["O", 0.4649, 0.3509, 0.8185], ["O", 0.7611, 0.7965, 0.8687], ["O", 0.1079, 0.6666, 0.6457], ["O", 0.7799, 0.4902, 0.9409], ["B", 0.334, 0.9295, 0.4778], ["B", 0.1545, 0.7525, 0.7459], ["O", 0.9529, 0.8798, 0.5749], ["B", 0.2634, 0.3533, 0.6897], ["O", 0.2741, 0.0228, 0.4792], ["O", 0.6575, 0.6635, 0.9024], ["B", 0.9498, 0.8773, 0.9502], ["O", 0.1678, 0.4145, 0.9557], ["O", 0.1577, 0.4023, 0.8456], ["O", 0.8774, 0.3258, 0.9215], ["O", 0.8634, 0.4614, 0.8781], ["O", 0.3115, 0.9415, 0.7308], ["B", 0.9126, 0.3028, 0.9555], ["O", 0.8532, 0.1713, 0.6801], ["O", 0.6988, 0.3704, 0.8952], ["O", 0.6261, 0.026, 0.644], ["O", 0.5758, 0.5884, 0.463]]}, "structure_after_r2scan": {"lattice_angstrom": [[12.272, 0.0, 0.0], [0.0, 12.272, 0.0], [0.0, 0.0, 35.885]], "sites_fractional": [["Ga", 0.0152, 0.9913, 0.4227], ["Ga", 0.2323, 0.2391, 0.431], ["Ga", 0.9617, 0.4704, 0.429], ["Ga", 0.2831, 0.7696, 0.4251], ["Ga", 0.4858, 0.994, 0.4214], ["Ga", 0.7747, 0.2667, 0.4295], ["Ga", 0.5095, 0.4857, 0.4281], ["Ga", 0.7913, 0.7821, 0.4236], ["Sb", 0.1203, 0.3759, 0.3887], ["Sb", 0.3722, 0.1365, 0.3846], ["Sb", 0.1368, 0.8663, 0.3811], ["Sb", 0.3849, 0.6185, 0.3868], ["Sb", 0.6364, 0.3723, 0.3842], ["Sb", 0.8819, 0.1248, 0.3866], ["Sb", 0.6294, 0.8759, 0.3848], ["Sb", 0.879, 0.6244, 0.384], ["Ga", 0.0032, 0.2504, 0.3429], ["Ga", 0.254, 0.0053, 0.3414], ["Ga", 0.0015, 0.7472, 0.3407], ["Ga", 0.2473, 0.4989, 0.3441], ["Ga", 0.5036, 0.254, 0.342], ["Ga", 0.7535, 0.005, 0.3425], ["Ga", 0.5031, 0.7478, 0.3423], ["Ga", 0.7495, 0.5044, 0.3414], ["Sb", 0.125, 0.125, 0.2992], ["Sb", 0.375, 0.375, 0.2992], ["Sb", 0.125, 0.625, 0.2992], ["Sb", 0.375, 0.875, 0.2992], ["Sb", 0.625, 0.125, 0.2992], ["Sb", 0.875, 0.375, 0.2992], ["Sb", 0.625, 0.625, 0.2992], ["Sb", 0.875, 0.875, 0.2992], ["Ga", 0.0, 0.0, 0.2565], ["Ga", 0.25, 0.25, 0.2565], ["Ga", 0.0, 0.5, 0.2565], ["Ga", 0.25, 0.75, 0.2565], ["Ga", 0.5, 0.0, 0.2565], ["Ga", 0.75, 0.25, 0.2565], ["Ga", 0.5, 0.5, 0.2565], ["Ga", 0.75, 0.75, 0.2565], ["Sb", 0.125, 0.375, 0.2137], ["Sb", 0.375, 0.125, 0.2137], ["Sb", 0.125, 0.875, 0.2137], ["Sb", 0.375, 0.625, 0.2137], ["Sb", 0.625, 0.375, 0.2137], ["Sb", 0.875, 0.125, 0.2137], ["Sb", 0.625, 0.875, 0.2137], ["Sb", 0.875, 0.625, 0.2137], ["Ga", 0.0, 0.25, 0.171], ["Ga", 0.25, 0.0, 0.171], ["Ga", 0.0, 0.75, 0.171], ["Ga", 0.25, 0.5, 0.171], ["Ga", 0.5, 0.25, 0.171], ["Ga", 0.75, 0.0, 0.171], ["Ga", 0.5, 0.75, 0.171], ["Ga", 0.75, 0.5, 0.171], ["Sb", 0.125, 0.125, 0.1282], ["Sb", 0.375, 0.375, 0.1282], ["Sb", 0.125, 0.625, 0.1282], ["Sb", 0.375, 0.875, 0.1282], ["Sb", 0.625, 0.125, 0.1282], ["Sb", 0.875, 0.375, 0.1282], ["Sb", 0.625, 0.625, 0.1282], ["Sb", 0.875, 0.875, 0.1282], ["Ga", 0.0052, 0.994, 0.0861], ["Ga", 0.2527, 0.2493, 0.0881], ["Ga", 0.9943, 0.5045, 0.0856], ["Ga", 0.2552, 0.748, 0.0836], ["Ga", 0.502, 0.9976, 0.0863], ["Ga", 0.7418, 0.2553, 0.0848], ["Ga", 0.4981, 0.5045, 0.0831], ["Ga", 0.7531, 0.7442, 0.0841], ["Sb", 0.1318, 0.3819, 0.0478], ["Sb", 0.3743, 0.1257, 0.0461], ["Sb", 0.1286, 0.8739, 0.0403], ["Sb", 0.3658, 0.6163, 0.038], ["Sb", 0.6216, 0.3798, 0.0377], ["Sb", 0.8664, 0.1135, 0.048], ["Sb", 0.6305, 0.8754, 0.0434], ["Sb", 0.8724, 0.6179, 0.0366], ["Ga", 0.9883, 0.2578, 0.0179], ["Ga", 0.2358, 0.0265, 0.0014], ["Ga", 0.022, 0.7284, 0.9985], ["Ga", 0.1952, 0.5085, 0.9924], ["Ga", 0.4841, 0.2512, 0.0004], ["Ga", 0.7733, 0.9775, 0.0004], ["Ga", 0.5065, 0.7475, 0.0034], ["Ga", 0.775, 0.4651, 0.9909], ["O", 0.6791, 0.1949, 0.4604], ["Ca", 0.3626, 0.8008, 0.5892], ["B", 0.5534, 0.1019, 0.6533], ["O", 0.4293, 0.3166, 0.6383], ["B", 0.9096, 0.9291, 0.6121], ["B", 0.6105, 0.8788, 0.8289], ["B", 0.2732, 0.7665, 0.5043], ["O", 0.1232, 0.7927, 0.7911], ["B", 0.0412, 0.555, 0.4966], ["O", 0.55, 0.2641, 0.8926], ["B", 0.7852, 0.0695, 0.891], ["O", 0.8867, 0.8834, 0.4458], ["B", 0.9102, 0.8778, 0.6785], ["B", 0.6626, 0.2507, 0.8921], ["O", 0.886, 0.3527, 0.988], ["Ca", 0.7601, 0.7115, 0.7945], ["B", 0.1768, 0.7211, 0.6461], ["B", 0.6254, 0.722, 0.6617], ["O", 0.2678, 0.7133, 0.8687], ["O", 0.0052, 0.7932, 0.9494], ["O", 0.1721, 0.4982, 0.8981], ["B", 0.922, 0.9417, 0.5443], ["O", 0.8743, 0.2115, 0.5108], ["B", 0.1427, 0.675, 0.5465], ["O", 0.2725, 0.3331, 0.9143], ["B", 0.2971, 0.2837, 0.5123], ["B", 0.487, 0.5818, 0.6738], ["B", 0.3942, 0.4099, 0.6539], ["O", 0.2485, 0.7205, 0.4722], ["O", 0.5839, 0.3743, 0.5077], ["O", 0.3745, 0.9882, 0.7945], ["O", 0.1274, 0.3494, 0.6939], ["B", 0.0198, 0.4118, 0.5463], ["O", 0.7266, 0.0614, 0.5705], ["B", 0.1705, 0.0363, 0.463], ["O", 0.9755, 0.1305, 0.7139], ["O", 0.822, 0.6421, 0.7317], ["B", 0.3459, 0.5886, 0.9291], ["O", 0.1346, 0.1185, 0.9806], ["O", 0.7201, 0.5898, 0.8483], ["B", 0.2873, 0.8251, 0.8775], ["O", 0.8929, 0.1051, 0.8908], ["O", 0.9355, 0.6265, 0.6064], ["O", 0.008, 0.4809, 0.7774], ["O", 0.3892, 0.184, 0.9166], ["B", 0.7253, 0.1673, 0.661], ["B", 0.4544, 0.2112, 0.8866], ["O", 0.8606, 0.3764, 0.4463], ["O", 0.3402, 0.2002, 0.5947], ["O", 0.716, 0.4927, 0.7086], ["O", 0.8496, 0.0196, 0.6192], ["O", 0.0785, 0.6365, 0.5201], ["B", 0.2054, 0.2857, 0.834], ["O", 0.9895, 0.2211, 0.9635], ["O", 0.3293, 0.6909, 0.9445], ["O", 0.4613, 0.6384, 0.7713], ["B", 0.8589, 0.3026, 0.5323], ["O", 0.0545, 0.787, 0.854], ["O", 0.766, 0.9605, 0.8896], ["O", 0.4324, 0.6437, 0.8361], ["O", 0.6743, 0.0628, 0.5091], ["B", 0.3723, 0.7921, 0.9382], ["B", 0.699, 0.6756, 0.8738], ["O", 0.1422, 0.8041, 0.725], ["B", 0.326, 0.0143, 0.7622], ["O", 0.703, 0.1477, 0.8888], ["O", 0.7102, 0.0488, 0.9621], ["O", 0.4524, 0.1239, 0.6397], ["B", 0.6756, 0.1165, 0.5416], ["B", 0.2145, 0.4265, 0.9293], ["O", 0.731, 0.7209, 0.4685], ["B", 0.4774, 0.3599, 0.4954], ["O", 0.2713, 0.5363, 0.8426], ["B", 0.0865, 0.8806, 0.8735], ["B", 0.0716, 0.1473, 0.9523], ["B", 0.4269, 0.6927, 0.8023], ["O", 0.6492, 0.8216, 0.6484], ["B", 0.7158, 0.6151, 0.7156], ["Ca", 0.2503, 0.0751, 0.8835], ["O", 0.247, 0.2757, 0.4796], ["O", 0.388, 0.7963, 0.7964], ["O", 0.3021, 0.5056, 0.9489], ["B", 0.9339, 0.4318, 0.8032], ["B", 0.576, 0.9, 0.6339], ["O", 0.4428, 0.4015, 0.4627], ["O", 0.5232, 0.6777, 0.6582], ["O", 0.3698, 0.8449, 0.9057], ["O", 0.0219, 0.573, 0.4607], ["B", 0.4005, 0.294, 0.8295], ["O", 0.7471, 0.1777, 0.6235], ["O", 0.392, 0.5739, 0.895], ["B", 0.345, 0.2764, 0.9361], ["O", 0.3278, 0.8651, 0.5091], ["O", 0.9052, 0.7785, 0.696], ["O", 0.148, 0.1629, 0.7366], ["O", 0.3259, 0.0122, 0.9596], ["B", 0.3384, 0.6213, 0.8601], ["B", 0.811, 0.518, 0.8492], ["Ca", 0.5449, 0.4727, 0.8719], ["O", 0.3112, 0.9023, 0.8472], ["O", 0.7074, 0.6629, 0.6789], ["O", 0.2334, 0.2721, 0.5447], ["O", 0.5741, 0.6895, 0.9621], ["O", 0.5444, 0.05, 0.463], ["O", 0.2458, 0.7208, 0.5393], ["Ca", 0.8944, 0.6003, 0.6654], ["B", 0.6174, 0.729, 0.9307], ["B", 0.5246, 0.6186, 0.7418], ["O", 0.0968, 0.4405, 0.572], ["O", 0.4159, 0.8452, 0.969], ["O", 0.0766, 0.1172, 0.9151], ["O", 0.7614, 0.3545, 0.5315], ["O", 0.1179, 0.6839, 0.5837], ["O", 0.4556, 0.502, 0.6498], ["O", 0.8769, 0.9706, 0.6957], ["O", 0.2981, 0.3005, 0.8128], ["B", 0.2014, 0.4733, 0.8617], ["O", 0.3769, 0.8934, 0.4451], ["O", 0.2948, 0.4193, 0.6715], ["B", 0.045, 0.5849, 0.7815], ["O", 0.3747, 0.3046, 0.9703], ["O", 0.1043, 0.9861, 0.7106], ["O", 0.8514, 0.5038, 0.814], ["B", 0.0498, 0.4094, 0.6731], ["O", 0.5941, 0.9089, 0.8625], ["O", 0.947, 0.8718, 0.6425], ["B", 0.9826, 0.0352, 0.9045], ["B", 0.8744, 0.7461, 0.7321], ["O", 0.1202, 0.6313, 0.9784], ["O", 0.0633, 0.43, 0.6359], ["B", 0.6325, 0.1054, 0.4753], ["B", 0.0349, 0.6567, 0.6077], ["O", 0.5826, 0.1893, 0.969], ["B", 0.357, 0.8902, 0.8133], ["B", 0.8018, 0.4121, 0.9109], ["O", 0.3361, 0.1167, 0.7476], ["B", 0.1738, 0.9113, 0.7268], ["O", 0.48, 0.5676, 0.7113], ["O", 0.1819, 0.8737, 0.8935], ["B", 0.6572, 0.3137, 0.527], ["O", 0.0227, 0.9686, 0.8738], ["O", 0.9443, 0.3271, 0.8094], ["O", 0.9376, 0.0526, 0.5425], ["Ca", 0.9966, 0.2612, 0.8678], ["O", 0.65, 0.8327, 0.923], ["O", 0.1885, 0.3063, 0.6085], ["O", 0.8896, 0.0467, 0.4787], ["O", 0.1602, 0.1909, 0.8439], ["O", 0.6299, 0.842, 0.7972], ["Ca", 0.1239, 0.6801, 0.9178], ["B", 0.2605, 0.1806, 0.7317], ["B", 0.6545, 0.6528, 0.4658], ["B", 0.1156, 0.3898, 0.6052], ["O", 0.8729, 0.8762, 0.9855], ["O", 0.5003, 0.8784, 0.6091], ["O", 0.2944, 0.2647, 0.7101], ["O", 0.9544, 0.9814, 0.9378], ["O", 0.8052, 0.3379, 0.7428], ["B", 0.8896, 0.9337, 0.4798], ["O", 0.0358, 0.6353, 0.8156], ["O", 0.6184, 0.1779, 0.6712], ["B", 0.2557, 0.2614, 0.5811], ["O", 0.9619, 0.4412, 0.6916], ["O", 0.02, 0.4537, 0.5114], ["B", 0.0733, 0.7405, 0.8204], ["B", 0.9025, 0.1059, 0.5108], ["O", 0.9412, 0.338, 0.5554], ["O", 0.5242, 0.0019, 0.967], ["B", 0.0784, 0.0895, 0.7204], ["B", 0.423, 0.9637, 0.9643], ["O", 0.0892, 0.6382, 0.7516], ["O", 0.2656, 0.7682, 0.6425], ["O", 0.409, 0.1956, 0.8524], ["O", 0.4054, 0.3077, 0.5188], ["B", 0.7618, 0.4146, 0.7262], ["B", 0.691, 0.874, 0.8885], ["B", 0.6058, 0.0831, 0.9656], ["Ca", 0.9885, 0.3156, 0.7422], ["O", 0.1415, 0.1176, 0.4387], ["B", 0.8841, 0.0803, 0.697], ["O", 0.632, 0.2184, 0.5454], ["O", 0.6342, 0.6435, 0.7431], ["O", 0.095, 0.957, 0.4673], ["B", 0.7744, 0.0875, 0.6031], ["O", 0.8953, 0.8816, 0.5136], ["B", 0.4059, 0.2153, 0.6247], ["O", 0.8927, 0.7948, 0.7638], ["O", 0.4759, 0.3691, 0.8294], ["O", 0.7397, 0.775, 0.866], ["O", 0.0846, 0.6707, 0.6472], ["O", 0.7628, 0.4759, 0.9405], ["B", 0.3296, 0.9323, 0.4776], ["B", 0.1187, 0.7456, 0.7562], ["O", 0.9364, 0.8905, 0.5779], ["B", 0.2386, 0.3436, 0.6911], ["O", 0.2753, 0.029, 0.4781], ["O", 0.6299, 0.65, 0.9016], ["B", 0.9421, 0.8848, 0.9558], ["O", 0.1402, 0.4076, 0.9574], ["O", 0.1512, 0.381, 0.8468], ["O", 0.8906, 0.3322, 0.9202], ["O", 0.8546, 0.4763, 0.8797], ["O", 0.2675, 0.9353, 0.7439], ["B", 0.9188, 0.307, 0.955], ["O", 0.8062, 0.1508, 0.6866], ["O", 0.7125, 0.3505, 0.8916], ["O", 0.5997, 0.0015, 0.6496], ["O", 0.576, 0.5889, 0.4621]]}, "definitions": "The barrier for holes is the channel's valence edge less the insulator's, and that for electrons is the insulator's conduction edge less the channel's. By our own rule, the glass's valence edge passes over one filled level for every 20 anions, which in oxides usually puts it 0.2 to 0.7 eV under the highest, and with nitrogen can put it further. Its conduction edge passes over up to as many empty levels that are spread over fewer than ten atoms.", "run_times": ["r²SCAN and HSE06 on the channel's crystal in our DFT code (8 atoms): 64 s on 16 vCPUs (AMD EPYC).", "melt, quench and vibrations of the glass with PET-MAD, 6 runs (130 atoms): 1,151 to 3,018 s each on 4 vCPUs (AMD EPYC, Intel Xeon).", "r²SCAN relaxation of the glass in our DFT code, 6 runs (130 atoms): 598 to 2,719 s each on 16 vCPUs (AMD EPYC, Intel Xeon).", "levels of the glass in our DFT code, once with HSE06 and twice with dielectric-dependent PBE0, 6 runs (130 atoms): 242 to 724 s each on 16 vCPUs (AMD EPYC, Intel Xeon).", "melt and quench of the insulator on the channel with PET-MAD, 10 runs (296 atoms): 656 to 1,922 s each on 16 vCPUs (AMD EPYC, Intel Xeon).", "r²SCAN relaxation of the stack in our DFT code, 10 runs (296 atoms): 327 to 1,690 s each on 16 vCPUs (AMD EPYC, Intel Xeon)."]}